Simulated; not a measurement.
{"step": "CH3CH(CH3)OH* → CH3C(CH3)OH* + H*", "covered_by": "PF3*, 3 in the cell, or 2.9 a nm²", "face": "Ru(0001)", "about": "Part of a network of reactions for the thermal atomic layer deposition of Ru on itself. The slab was cut from the crystal at rev-vdW-DF2's lattice (a = 2.711, c = 4.276 Å), and is 6.4 Å thick, with its lowest 50% of atoms held. In rev-vdW-DF2's tests of this slab with Cl, CO and an adatom, a finer k-mesh than the energies' moved an energy of adsorption by up to 0.01 eV (0.5%), a wider cell (where the site was the same) by 0.01 eV (0.6%), and more held layers by 0.07 eV (3.3%), where the percentages are of those energies' mean size.", "method": "Plane-wave PAW DFT in our DFT code. rev-vdW-DF2 made the structures and vibrations, from starts that learned potentials proposed, and r²SCAN+rVV10, optB88-vdW and RPBE are single points on those structures. optB88-vdW is close kin to rev-vdW-DF2, so their agreement shows little. RPBE has no dispersion, so it binds large fragments too weakly, to the slab and to each other. A star marks what is adsorbed. Energies are electronic, with no zero-point energy unless they say so. PET-MAD ran with D3 dispersion. The slab is Ru64, with its lowest 32 atoms held, in a cell of 1.02 nm² by 25 Å, with a dipole correction. Its k-mesh is 2×2 shifted for structures and 3×3 shifted for energies, which are extrapolated from a Gaussian smearing of 0.2 eV. Each energy had a search for lower electronic states. rev-vdW-DF2's also tested for a magnet, and the other methods have spin only where it found one. In a bond or a structure the slab's atoms are marked (s) and the layer's (l), and z is from the slab's highest atom under the layer alone. Atoms count as bonded within 1.22 times the sum of their covalent radii plus 0.1 Å, and hollows of different stacking aren't told apart. Wavenumbers are with the slab held still, so by the reduced mass the stretch of a bond to one of its atoms is too low, by up to about half where that atom is much the lighter. The layer is held still too, so the stretch of a heavy atom's bond to one of its light atoms can be several times too low. The layer's copies are spectators, and whatever the equation names is added to them. Every structure has that same count, which stay whole on the slab but are arranged anew, and its energy is taken against the layer alone, as its own search arranged it, which needn't be the lowest way. What is added can squeeze the spectators into the rest of a small cell, which can cost more than on a wide face at this coverage. Only a metal atom that is added, bare or in a complex, may bond to spectators, and not if one of its ligands is their like. Any other bond to one counts as another species, and so as another step. Whether such a layer would form, or last at a process's temperature, isn't tested here. Each reactant and product is at its lowest found, in a cell of its own with the whole layer.", "the_layer_alone_in_rev-vdW-DF2": {"copies_by_their_bonds": {"P to 1 Ru": 3}}, "search": "The learned potential PET-MAD began 18 scans and 40 guesses with the bonds half made, tried tops in 112 further arrangements of the spectators, and refined the lowest. DFT tried 3 of its lowest paths, and a lower one may exist. Moves between sites, of the spectators too, are taken to be faster than the step.", "known_errors": ["Against 15 barriers of small molecules on Ru, Rh, Ir and NiAl, derived from measurements (three are those of functionals that match molecular beams, one of them RPBE), the mean absolute error was 0.41 eV (46% of the mean size) in rev-vdW-DF2, 0.50 (55%) in r²SCAN+rVV10, 0.35 (39%) in optB88-vdW and 0.16 (18%) in RPBE. On average rev-vdW-DF2 put the 7 from the gas 0.56 eV (77%) too low, the 5 splittings on the surface 0.29 eV (31%) too low and the 3 recombinations 0.28 eV (22%) too high. In rev-vdW-DF2, 29 differences between them of over 0.2 eV (0.87 on average) were 58% off, and 86% had the right sign. So rev-vdW-DF2 missed our pass mark (0.2 eV and 25%, with differences under 50% off and 85% right in sign). RPBE met it. Trends between faces are barely tested. No measured case had a halogen, a precursor or a large ligand, or was on Mo or a silicide.", "That check is of clean faces. Among spectators only two values were checked, water's binding among O on Ru and CO's barrier to burning among O on Rh (with 0.44 of a layer, against the measured 0.5), and the mean absolute error was 0.18 eV (20% of the mean size) in rev-vdW-DF2, 0.33 (37%) in r²SCAN+rVV10, 0.18 (21%) in optB88-vdW and 0.27 (30%) in RPBE. These are too few for a pass.", "A lower arrangement may exist. A fragment that is no step's reactant has seldom had such a start.", "Of 161 random states and tops on covered faces, a search twice as long from another seed found one lower by over 0.1 eV for 29 (18%), by 1.12 eV at most, and only a higher one for 25. It found one for 1 of the 2 that had none.", "In 14 random cases with no spin in the narrower cells, VASP's r²SCAN+rVV10 gave the saddles' heights over their two ends within 0.008 eV of this program's on average (1.0% of their mean size), and 0.04 eV at worst."], "outcome": "The top is a saddle that was converged on DFT's forces, with a negative curvature along its mode. DFT relaxations from its two sides gave the structures before and after it. Those could stop at 0.05 eV/Å, so either may be a shelf and no true minimum.", "top_above_the_reactants_eV": {"covered": {"rev-vdW-DF2": 0.82, "r²SCAN+rVV10": 0.78, "optB88-vdW": 0.93, "RPBE": 1.26, "range": "0.48 eV, 51% of their mean size (0.15 eV without RPBE)"}, "clean": {"rev-vdW-DF2": 0.81, "r²SCAN+rVV10": 0.78, "optB88-vdW": 0.92, "RPBE": 1.16}}, "top_above_the_free_molecule_eV": {"covered": {"rev-vdW-DF2": -0.27, "r²SCAN+rVV10": -0.45, "optB88-vdW": -0.3, "RPBE": 1.24, "range": "1.69 eV, 299% of their mean size (0.18 eV without RPBE)", "signs": "differ, but only by RPBE's"}, "clean": {"rev-vdW-DF2": -0.1, "r²SCAN+rVV10": -0.32, "optB88-vdW": -0.05, "RPBE": 1.14}}, "rise_of_the_top_from_the_clean_face_eV": {"rev-vdW-DF2": -0.16, "r²SCAN+rVV10": -0.13, "optB88-vdW": -0.25, "RPBE": 0.1, "range": "0.35 eV, 219% of their mean size (0.12 eV without RPBE)", "signs": "differ, but only by RPBE's"}, "rates": {"about": "By transition-state theory, at kT/h over the highest in free energy of the top and the two sides, with no tunnelling, diffusion or count of equivalent paths. Where two fragments meet, a constant is per site, and is to be multiplied by both coverages. The adsorbate's atoms vibrate harmonically on a rigid slab, with imaginary modes and those under 50 cm⁻¹ raised to that, which understates the entropy of what is loosely bound. They leave out the layer's own vibrations and the entropy of its arrangements. The products apart have no energy here, so no rise to them is counted.", "°C": [200, 300, 400], "forward": {"rev-vdW-DF2_zero_point_change_to_the_top_eV": -0.16, "rev-vdW-DF2_prefactor_over_the_top_at_300_°C_per_s": "9.2e+11", "log10_rate_constant_per_s": {"rev-vdW-DF2": [4.9, 6.2, 7.1], "r²SCAN+rVV10": [5.3, 6.5, 7.4], "optB88-vdW": [3.8, 5.3, 6.3], "RPBE": [0.2, 2.3, 3.8], "range": [5.1, 4.2, 3.6], "range_without_RPBE": [1.5, 1.2, 1.1]}}, "from_the_gas": {"about": "Of an ideal gas that is trapped at every collision, and then either leaves or takes this step, on 15 sites a nm². It assumes a free way to where the path begins, which may be a ready hole in the layer, so the real chance may be orders of magnitude lower.", "collisions_per_site_and_s_at_10_Pa": [10000.0, 9500.0, 8700.0], "log10_chance_per_collision_if_the_way_in_is_free": {"rev-vdW-DF2": [-0.9, -1.4, -1.8], "r²SCAN+rVV10": [0.0, -0.2, -0.5], "optB88-vdW": [-0.6, -1.1, -1.5], "RPBE": [-16.8, -14.6, -13.0], "range": [16.8, 14.4, 12.5], "range_without_RPBE": [0.9, 1.2, 1.3]}}}, "in_rev-vdW-DF2": {"apart": {"CH3CH(CH3)OH*": "O to 1 Ru", "H*": "H to 3 Ru"}, "along_the_path": {"before": {"eV_against_the_top_on_the_structures_mesh": -0.78, "parting_C5–H6_Å": 1.13, "bonded": "O to 1 Ru"}, "top": {"eV_against_the_top_on_the_structures_mesh": 0.0, "parting_C5–H6_Å": 1.52, "bonded": "C to 1 Ru; H to 1 Ru; O to 1 Ru"}, "after": {"eV_against_the_top_on_the_structures_mesh": -0.81, "parting_C5–H6_Å": 2.54, "bonded": "C to 1 Ru; H to 3 Ru; O to 1 Ru"}}, "at_the_top": {"bonds_to_the_slab_Å": {"C5–Ru(s)": [2.4], "H6–Ru(s)": [1.65], "O11–Ru(s)": [2.23]}, "own_bonds_Å": {"C1–C5": 1.52, "C5–C7": 1.51, "C5–O11": 1.47}, "bader_charge_e": 0.03, "bader_charges_e": {"C1": 0.02, "C5": 0.29, "C7": 0.04, "O11": -1.02}, "work_function_eV": {"the_layer_alone": 5.68, "with_it": 4.95}, "wavenumbers_cm-1": "841i 78 102 118 132 236 250 282 322 386 424 487 501 545 714 882 911 975 1057 1089 1117 1289 1343 1359 1373 1406 1428 1431 1958 2803 2925 2941 3000 3019 3031 3513", "to_the_nearest_spectators_Å": ["H12–F(l) 2.17", "H8–P(l) 3.07", "O11–P(l) 3.48"], "structure_Å": "C1 0.00 0.00 3.30; H2 0.70 -0.80 3.57; H3 -0.90 -0.48 2.88; H4 -0.28 0.56 4.21; C5 0.64 0.95 2.30; H6 1.09 -0.27 1.50; C7 1.92 1.57 2.82; H8 2.28 2.38 2.15; H9 1.73 2.04 3.80; H10 2.72 0.83 2.91; O11 -0.29 2.06 2.07; H12 -1.19 1.79 2.35; Ru(s) 0.93 0.37 -0.02; Ru(s) -0.42 2.65 -0.08; F(l) -3.16 1.09 2.95; P(l) 3.74 5.08 2.20; P(l) -1.85 5.17 2.19"}}, "doubts": ["The barrier to getting through the layer from the gas has no estimate here, and may be what limits this step."], "run_times": ["a search for a fragment's layers with the learned potential PET-MAD (96 atoms): 1,696 s on 16 vCPUs (AMD EPYC).", "anneals by molecular dynamics, and relaxations with a learned potential, and not DFT (76 atoms): 89 s on one shared H100.", "relaxations with a learned potential, and not DFT (76 atoms): 2 s on one shared H100.", "rev-vdW-DF2 relaxation of a slab in our DFT code, 4 runs (76 atoms): 71 to 138 s each on 16 vCPUs (AMD EPYC).", "rev-vdW-DF2 single point on a slab in our DFT code, with a search for lower electronic states, 4 runs (76 to 88 atoms): 37 to 569 s each on 16 vCPUs (AMD EPYC, Intel Xeon).", "a search for a fragment's poses with the learned potential PET-MAD (76 atoms): 499 s on 16 vCPUs (AMD EPYC).", "a search for a step's saddles with the learned potential PET-MAD, 2 runs (76 to 88 atoms): 849 to 2,500 s each on 16 vCPUs (AMD EPYC, Intel Xeon).", "a search for a fragment's poses among spectators with the learned potential PET-MAD (88 atoms): 333 s on 16 vCPUs (AMD EPYC).", "rev-vdW-DF2 search for a saddle and its ends in our DFT code, with the learned potential PET-MAD choosing the steps (88 atoms): 1,116 s on 16 vCPUs (AMD EPYC).", "r²SCAN+rVV10 single point on a slab in our DFT code, with a search for lower electronic states, 2 runs (76 to 88 atoms): 176 to 649 s each on 16 vCPUs (AMD EPYC, Intel Xeon).", "optB88-vdW single point on a slab in our DFT code, with a search for lower electronic states, 2 runs (76 to 88 atoms): 54 to 248 s each on 16 vCPUs (AMD EPYC, Intel Xeon).", "RPBE single point on a slab in our DFT code, with a search for lower electronic states, 2 runs (76 to 88 atoms): 43 to 169 s each on 16 vCPUs (AMD EPYC, Intel Xeon).", "rev-vdW-DF2 force constants of an adsorbate by finite differences in our DFT code, 2 runs (88 atoms): 687 to 726 s each on 16 vCPUs (AMD EPYC)."]}